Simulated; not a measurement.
{"formula": "Ba3Zr2MoO9", "space_group": "C2/m", "property": "effective masses", "method": {"name": "r²SCAN+U without spin–orbit coupling or phonons, as the bare bands' conductivity masses, averaged over each edge's carriers at 300 K", "program": "The DFT code and BoltzTraP2 26.3.1"}, "notes": ["A carrier's mass is the harmonic mean over directions.", "The distance to the next band is the least at one k-point, among the states within 0.1 eV of the edge.", "The moments are held in their order, which a real crystal may have lost at 300 K. Another order, even of nearly the same energy, can halve or double a heavy mass.", "Values are capped at 50 mₑ. A heavier mass is only rough, and the interpolation's noise can make it far too light.", "These masses can depend strongly on the U, and with the same U two codes differed by a quarter in one of our tests. Real carriers in such a crystal may hop as small polarons, which are left out.", "The remaining notes are on the crystal's structure and ground state.", "The gap in r²SCAN+U may be too narrow, but a U on Mo or W can also open a gap in a crystal that is really a metal.", "r²SCAN+U can choose the wrong magnetic order, or give one to a crystal that really has none.", "With a U, an order of the d orbitals can distort a crystal far more than it really does."], "caution": "Some of these results are doubtful; see the notes after them.", "structure": {"cell": {"a": 10.247, "b": 5.866, "c": 7.219, "beta": 90.68}, "sites": [["Ba", "2a", 0, 0, 0], ["Ba", "4i", 0.3328, 0, 0.6645], ["Zr", "4i", 0.3329, 0, 0.1695], ["Mo", "2c", 0, 0, 0.5], ["O", "2b", 0, 0.5, 0], ["O", "4e", 0.25, 0.25, 0], ["O", "4i", 0.1691, 0, 0.3353], ["O", "8j", 0.0794, 0.2444, 0.6632]], "relaxed_in": "r²SCAN+U (U = 2.7 eV on Mo)", "starting_structure": "a calculated one from the Alexandria database"}, "values": {"electron_mass_mₑ": 0.78, "electron_masses_by_direction_mₑ": {"along b": 0.48, "at 35° from the normal to the ab plane": 0.58, "at 35° from a": "over 50"}, "electron_density_of_states_mass_mₑ": 1.8, "effective_density_of_conduction_states_at_300_K_per_cm3": 6e+19, "distance_to_the_next_conduction_band_of_its_spin_eV": 0.75, "hole_mass_mₑ": 3.8, "hole_masses_by_direction_mₑ": {"at 40° from a": 1.8, "along b": 7.8, "at 40° from the normal to the ab plane": 10}, "hole_density_of_states_mass_mₑ": 4.2, "effective_density_of_valence_states_at_300_K_per_cm3": 2.2e+20, "distance_to_the_next_valence_band_of_its_spin_eV": 0.01}, "ground_state": {"method": "r²SCAN+U", "program": "dft", "energy_above_hull_meV_per_atom": 1, "magnetic_order": "antiferromagnetic"}, "notes_on_the_results": {"notes": ["Electrons: 0.48 mₑ along b, 0.58 at 35° from the normal to the ab plane and 1400 at 35° from a, with a harmonic mean of 0.78. Their density-of-states mass, with all bands and valleys, is 1.78 mₑ. At the edge's own wavevector, the next band of its spin lies 0.76 eV higher. Among the states within 0.1 eV of the edge, that vertical distance falls to about 0.75 eV.", "The magnetic cell is twice as large as the crystal's primitive cell. That folds the bands, so the next band can be the same one, brought from another wavevector.", "The remaining notes are on the crystal's structure and ground state.", "The crystal's relaxation began in space group P-3m1 with 15 atoms in the primitive cell, and didn't keep that symmetry."], "on_the_method": {"known_error": "We have no test on magnets or on bands as narrow as its holes', whose masses depend strongly on the functional and the U, and whose real carriers often hop as small polarons."}}, "run_times": {"this_property": ["r²SCAN+U single point with band energies, 5 runs (30 atoms, 108 k-points, spin-polarised): from 52 s (bands at 40 k-points) to 5.0 min (bands at 278 k-points) on 16 vCPUs, summing to 15 min.", "BoltzTraP2, band interpolation and Boltzmann transport (30 atoms, 6 bands, 544 irreducible k-points): 4 s on 4 vCPUs (AMD EPYC).", "Together these used 3.9 vCPU-hours."]}}